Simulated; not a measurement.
{"formula": "Cu2HgSnTe4", "space_group": "I-42m", "property": "Seebeck coefficient against doping and temperature", "of": {"carriers": "holes"}, "method": {"name": "Boltzmann equation at a constant relaxation time, on r²SCAN's bands with spin–orbit coupling and without rVV10", "program": "The DFT code and BoltzTraP2 26.3.1", "known_error": "In our tests on six undoped semimetals at 300 K, it had the wrong sign in four, and missed the measured coefficients by 9 to 177 μV/K. Our only test on a doped crystal whose bands overlap by over 0.1 eV in r²SCAN was Cu₃SbSe₄, which is really a semiconductor, and there it missed measured coefficients by up to 340 μV/K."}, "notes": ["BoltzTraP2 interpolated the bands from 491 k-points that symmetry leaves distinct, and misses further points near the edges by about 1 meV.", "Each mass is that of one parabolic band with as many holes and the same conductivity or Seebeck coefficient. Those are of the holes alone, and count the undoped crystal's own among them.", "The values without an axis are for grains of all orientations side by side.", "While one sign of carrier conducts, the coefficient depends on how the relaxation time changes with energy, and not on its length. The second set of values has scattering in proportion to the density of states, which in doped crystals missed measurements by more, nearly always falling short, and sometimes had the wrong sign. Among undoped semimetals it had the measured sign in CoSi, NbP, NbAs and TaAs, but on r²SCAN's bands not in Fe₂VAl.", "Doping only moves the Fermi level in the static crystal's bands, which is crude at 10²¹ per cm³. Phonon drag and polarons are left out, and whether the crystal can be so doped or so heated isn't calculated.", "The remaining notes are on the crystal's structure and ground state.", "r²SCAN+rVV10 puts Cu's and Ag's filled d levels too high, so such a compound's gap is typically 0.6 to 1.1 eV too narrow, and can close."], "caution": "Some of these results are doubtful; see the notes after them.", "values": {"net_doping_per_cm3": [1e+18, 1e+19, 1e+20, 1e+21], "seebeck_coefficient_microvolt_per_K": {"300 K": [-7, -3, 24, 35], "600 K": [-19, -13, 34, 68], "900 K": [-23, -19, 29, 95]}, "seebeck_coefficient_with_scattering_by_density_of_states_microvolt_per_K": {"300 K": [-54, -51, -13, 6], "600 K": [-66, -66, -49, 12], "900 K": [-60, -61, -59, 10]}, "seebeck_coefficient_by_axis_microvolt_per_K": {"a": {"300 K": [-10, -7, 21, 35], "600 K": [-24, -19, 28, 68], "900 K": [-30, -25, 22, 95]}, "c": {"300 K": [0, 4, 30, 33], "600 K": [-7, -2, 44, 66], "900 K": [-10, -5, 42, 94]}}, "conductivity_over_relaxation_time_1e18_per_ohm_m_s": {"300 K": [8.3, 8.3, 9.1, 42], "600 K": [10, 10, 11, 41], "900 K": [13, 13, 13, 40]}, "conductivity_over_relaxation_time_by_axis_1e18_per_ohm_m_s": {"a": {"300 K": [8.5, 8.4, 9.0, 41], "600 K": [11, 10, 11, 40], "900 K": [14, 14, 13, 39]}, "c": {"300 K": [8.0, 8.0, 9.3, 44], "600 K": [9.8, 9.8, 11, 43], "900 K": [13, 13, 13, 42]}}, "undoped_seebeck_coefficient_microvolt_per_K": {"300 K": -7, "600 K": -19, "900 K": -24}, "undoped_seebeck_coefficient_with_scattering_by_density_of_states_microvolt_per_K": {"300 K": -55, "600 K": -66, "900 K": -60}, "undoped_seebeck_coefficient_by_axis_microvolt_per_K": {"a": {"300 K": -11, "600 K": -25, "900 K": -30}, "c": {"300 K": 0, "600 K": -8, "900 K": -10}}, "undoped_conductivity_over_relaxation_time_1e18_per_ohm_m_s": {"300 K": 8.3, "600 K": 10, "900 K": 13}, "undoped_conductivity_over_relaxation_time_by_axis_1e18_per_ohm_m_s": {"a": {"300 K": 8.5, "600 K": 11, "900 K": 14}, "c": {"300 K": 8.0, "600 K": 9.8, "900 K": 13}}, "undoped_carriers_of_each_sign_per_cm3": {"300 K": 4.2e+19, "600 K": 5.7e+19, "900 K": 8.3e+19}, "fermi_level_below_the_valence_band_top_eV": {"300 K": [0.07, 0.08, 0.14, 0.42], "600 K": [0.06, 0.06, 0.13, 0.41], "900 K": [0.04, 0.05, 0.1, 0.39]}, "conductivity_mass_in_electron_masses": {"300 K": [0.5, 0.5, 0.54, 0.67], "600 K": [0.54, 0.54, 0.56, 0.68], "900 K": [0.58, 0.58, 0.6, 0.71]}, "seebeck_mass_in_electron_masses": {"300 K": [0.62, 0.62, 0.67, 1.2], "600 K": [0.69, 0.7, 0.74, 1.2], "900 K": [0.8, 0.81, 0.84, 1.2]}, "highest_power_factor_over_relaxation_time_1e10_W_per_m_K2_s": {"300 K": 5.0, "600 K": 19, "900 K": 36}, "doping_at_that_power_factor_per_cm3": {"300 K": 1e+21, "600 K": 1e+21, "900 K": 1e+21}, "seebeck_coefficient_at_that_power_factor_microvolt_per_K": {"300 K": 35, "600 K": 68, "900 K": 95}, "with_a_coefficient_of_at_least_100_microvolt_per_K": {"highest_power_factor_over_relaxation_time_1e10_W_per_m_K2_s": {"900 K": 32}, "doping_at_that_power_factor_per_cm3": {"900 K": 8e+20}, "seebeck_coefficient_at_that_power_factor_microvolt_per_K": {"900 K": 100}}, "overlap_of_these_bands_eV": 0.24}, "structure": {"cell": {"a": 6.222, "c": 12.291}, "sites": [["Cu", "4d", 0, 0.5, 0.25], ["Hg", "2a", 0, 0, 0], ["Sn", "2b", 0, 0, 0.5], ["Te", "8i", 0.2476, 0.2476, 0.3574]], "relaxed_in": "r²SCAN+rVV10", "starting_structure": "a calculated one from the Materials Project"}, "ground_state": {"method": "r²SCAN+rVV10", "program": "dft", "energy_above_hull_meV_per_atom": 2, "magnetic_order": "none"}, "notes_on_the_results": {"notes": ["The undoped crystal's own electrons and holes change the coefficient by 10 μV/K or more up to 10²⁰ per cm³ at 300 K, up to 10²⁰ at 600 K and up to 10²⁰ at 900 K, and the second set's often at heavier doping and lower temperature too. Those values, of which some even have their sign reversed, hang on the overlap, and on giving electrons and holes the same relaxation time. r²SCAN can close a real gap. HSE06 gives these bands a gap of 0.19 eV.", "The bands have an overlap of 0.24 eV, against an overlap of 0.08 eV without spin–orbit coupling. A narrow gap or an overlap can change much with the method, and these results with it.", "Within 0.3 eV of their top, the valence bands have maxima at a point near k = (0.01, 0, 0.07) (2 valleys) and at Γ (one valley, 0.23 eV lower). Here k is in the reciprocal axes of the conventional cell. Valleys with a barrier of under 15 meV between them count as one.", "If the real crystal has a gap, even HSE06 may leave it too narrow or closed, since the structure was relaxed without one, which can move the bonds that set it.", "The undoped values hang on the overlap, and the coefficient above all on the assumption that electrons and holes have the same relaxation time.", "The highest power factor is sought among the dopings of 10¹⁷ to 10²¹ per cm³ that give the coefficient the carriers' own sign, and leave the Fermi level within 0.5 eV of the overlap. At 300, 600 and 900 K it is still rising at one of those limits. At 300, 600 and 900 K its coefficient is under 100 μV/K in size, so the carriers' own conduction of heat would leave a poor thermoelectric."]}, "run_times": {"this_property": ["r²SCAN single point, 2 runs (8 atoms): 9 s (36 k-points) and 18 s (392 k-points) on 4 vCPUs (AMD EPYC).", "r²SCAN single point with band energies, 2 runs (8 atoms, 200 k-points): 12 s (bands at 100 k-points) and 48 s (bands at 301 k-points) on 16 vCPUs (AMD EPYC).", "r²SCAN single point with band energies (8 atoms, 200 k-points, bands at 7 k-points): 14 s on 4 vCPUs (AMD EPYC).", "r²SCAN+SOC single point with band energies, 4 runs (8 atoms, 245 k-points): from 1.9 min (bands at 22 k-points) to 6.3 min (bands at 255 k-points) on 16 vCPUs (AMD EPYC), summing to 15 min.", "BoltzTraP2, band interpolation and Boltzmann transport (8 atoms, 12 bands, 491 irreducible k-points): 10 s on 4 vCPUs (AMD EPYC).", "BoltzTraP2, band interpolation and search for valleys (8 atoms, 12 bands, 491 irreducible k-points): 9 s on 4 vCPUs (AMD EPYC).", "Together these used 4.4 vCPU-hours."]}}